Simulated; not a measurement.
{"formula": "RhAsTe", "space_group": "P2_13", "property": "elastic stiffness", "method": {"name": "r²SCAN, from the stresses under strains of about 1% with the atoms relaxed, at 0 K", "program": "dft", "known_error": "In our tests of r²SCAN on semiconductors and insulators without moments, the bulk modulus was typically 6% from the measured one (167 crystals), and the shear modulus 4%, mostly too high (57)."}, "notes": ["The constants are the independent ones, in Voigt's notation.", "The first three moduli are a polycrystal's, as Hill's means of Reuss's and Voigt's bounds, and they give the sound speeds and the Debye temperature. The hydrostatic bulk modulus is a single crystal's, in the limit of zero pressure. The minimum conductivity is Cahill's estimate of what vibrations alone would carry in the same solid fully disordered, at high temperature, and isn't the crystal's.", "An elastically stable crystal can still have unstable vibrations.", "The values leave out spin–orbit coupling."], "caution": "The crystal's structure or ground state is in some doubt; see the notes after the results.", "values": {"bulk_modulus_GPa": 129, "shear_modulus_GPa": 84.3, "young_modulus_GPa": 208, "poisson_ratio": 0.23, "elastically_stable": true, "elastic_constants_GPa": {"C11": 275, "C12": 55.5, "C44": 70.6}, "density_g_per_cm3": 8.5, "hydrostatic_bulk_modulus_GPa": 129, "bulk_modulus_bounds_GPa": [129, 129], "shear_modulus_bounds_GPa": [82.3, 86.3], "universal_anisotropy_index": 0.24, "bulk_over_shear_modulus": 1.53, "young_moduli_along_x_y_z_GPa": [256, 256, 256], "linear_compressibilities_along_x_y_z_per_TPa": [2.59, 2.59, 2.59], "longitudinal_sound_speed_km_per_s": 5.33, "transverse_sound_speed_km_per_s": 3.15, "mean_sound_speed_km_per_s": 3.49, "debye_temperature_K": 383, "minimum_lattice_thermal_conductivity_W_per_m_K": 0.88}, "measured": ["Measured on RhAsTe (pyrite type, Pa-3): density 8.66 g/cm³ (298 K, X-ray density).", "Measured on RhAsTe (pyrite-type derivative): density 8.66 g/cm³ (298 K, X-ray density)."], "structure": {"cell": {"a": 6.204}, "sites": [["Rh", "4a", 0.2608, 0.2608, 0.2608], ["As", "4a", 0.8721, 0.8721, 0.8721], ["Te", "4a", 0.6281, 0.6281, 0.6281]], "relaxed_in": "r²SCAN", "starting_structure": "a calculated one from the Alexandria database"}, "ground_state": {"method": "r²SCAN", "program": "dft", "energy_above_hull_meV_per_atom": 8, "magnetic_order": "none"}, "notes_on_the_results": {"notes": ["The remaining notes are on the crystal's structure and ground state.", "The crystal lies 8 meV per atom above another structure of this formula, one built by analogy in space group Pbca.", "Without spin–orbit coupling, a narrow gap in r²SCAN of a compound of Sb, Te, Hg or Tl can be too wide as well as too narrow."]}, "run_times": {"this_property": ["r²SCAN relaxation in a fixed cell for the elastic constants, 2 runs (12 atoms, 250 k-points, 4 steps): 62 to 63 s each on 16 vCPUs (AMD EPYC)."]}}